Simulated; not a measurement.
{"formula": "H2I3", "space_group": "Fdd2", "property": "electric field gradients and quadrupole couplings", "method": {"name": "r²SCAN+rVV10", "program": "dft", "known_error": "In our tests on 74 crystals, 83 quadrupole couplings of various elements lay typically 10% from the measured ones, and within 25% four times in five, though small ones can be far off."}, "notes": ["The gradients are for atoms at rest. Vzz is the tensor's principal value of largest size. A coupling is the size of eQVzz/h, for the isotope's tabulated quadrupole moment Q (Stone, IAEA, INDC(NDS)-0833, 2021). A site's number counts its element's sites in the structure's order.", "Spin–orbit coupling is left out, which can move the gradients at and beside I. In our tests it moved some heavy elements' by next to nothing, and Bi's in Bi₂Se₃ by over half.", "Our tests had no ²H."], "caution": "Some of these results are doubtful; see the notes after them.", "structure": {"cell": {"a": 2.966, "b": 26.321, "c": 15.75}, "sites": [["H", "16b", 0.0641, 0.0122, 0], ["I", "8a", 0, 0, 0.7353], ["I", "16b", 0.099, 0.3752, 0.1102]], "relaxed_in": "r²SCAN+rVV10", "starting_structure": "a calculated one from the Alexandria database"}, "values": {"sites": {"H": {"Vzz_1e21_V_per_m2": 3.23, "asymmetry": 0.0, "isotope": "2H", "quadrupole_coupling_size_MHz": 0.223, "highest_NQR_line_MHz": 0.167}, "I1": {"Vzz_1e21_V_per_m2": 89.7, "asymmetry": 0.29, "Vzz_axis": "along a (towards a neighbouring I)", "isotope": "127I", "quadrupole_coupling_size_MHz": 1492, "highest_NQR_line_MHz": 440}, "I2": {"Vzz_1e21_V_per_m2": 91.8, "asymmetry": 0.31, "Vzz_axis": "along a (towards a neighbouring I)", "isotope": "127I", "quadrupole_coupling_size_MHz": 1528, "highest_NQR_line_MHz": 450}}}, "ground_state": {"method": "r²SCAN+rVV10", "program": "dft", "energy_above_hull_meV_per_atom": 90, "magnetic_order": "none"}, "notes_on_the_results": {"notes": ["At I1, a coarser mesh of k-points changes the gradient by 5%.", "By Löwdin's projections, I1's p orbital along the axis of Vzz holds 1.30 electrons, and the two across it 1.83 each on average; I2's p orbital along the axis of Vzz holds 1.30 electrons, and the two across it 1.85 each on average. These counts move charge from anions to cations, so they compare only between sites with like neighbours, and to about 0.03 electron. In our tests such counts followed large changes of a gradient, but not always those of about 10%.", "At H, a coarser mesh of k-points may change the gradient by up to a quarter, or by 0.04 × 10²¹ V/m² where it is small.", "The remaining notes are on the crystal's structure and ground state.", "The crystal's relaxation moved far from the starting structure.", "In our runs, under 1% of the halogen-rich crystals that began from a measured structure were metals without moments. So the real crystal may distort, split its valences or take moments, and have a gap, though HSE06 seldom opened one in such a metal's own structure."]}, "run_times": {"this_property": ["r²SCAN+rVV10 single point with electric field gradients, 2 runs (10 atoms): 45 s (768 k-points) and 79 s (1,800 k-points) on 16 vCPUs (Intel Xeon).", "r²SCAN+rVV10 single point (10 atoms, 480 k-points): 34 s on 16 vCPUs (Intel Xeon).", "Together these used 42 vCPU-minutes."]}}